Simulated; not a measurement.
{"material": "Co(0001) on BiOCl(001) (matlockite structure)", "family": "metal films on oxides and halides", "design": {"metal": "Co(0001)", "substrate": "BiOCl(001)"}, "interface": "Co(0001) on BiOCl(001) (matlockite structure)", "metal_structure": "hcp", "model": "A clean film on a clean face, at 0 K. It is strained to a common cell with at least six of its atoms to a layer, and never to a smaller one or a multiple of that, even where the two lattices match, so it usually meets the face at many different sites. The work of adhesion is the work to part them, or twice the metal's surface energy if that is less. The contact angle follows from it by the Young–Dupré equation.", "method": "r²SCAN+rVV10 with PAW at 450 eV, in the DFT code. The learned potential PET-MAD searched for the face's reconstruction and the film's placing, and DFT relaxed the lowest that it found, with the ceramic's lower half held and the film's outer layers rigid. There is no dipole correction. Each material's crystal and surface energy, and an insulator's band edges, were calculated once beforehand, and aren't among this design's timed runs.", "check_against_measurements": {"summary": "The work of adhesion was compared with published wetting, mostly read at second hand (Harding 1970, Ogino 1973, Li 1992, Gladkikh 2015, and others). Nearly all is of liquid drops, whose works were divided by 0.78, the median ratio of the liquids' measured tensions to the calculated surface energies. On 46 pairs, changes were 0.73 J/m² off, against 0.84 for predicting none, but changes of substrate alone were no better than predicting none, and Fe, Co and Ni on silica came out about 1 J/m² too low. So the least change is supported only for a change of metal. A single contact angle, fitted to all pairs, does better, at 0.60. Pairs that reacted in the laboratory were left out, though some are allowed here, such as Ti on MgO. The angle was not scored, and the height and the barrier are unchecked. Three pairs that were found later, on Y₂O₃ and BaTiO₃, were missed by 0.4 to 0.6 J/m², and leave those figures nearly as they are. Only 16 of the listed crystals were compared, so the rest are unchecked, as are films of Sb, Bi and compounds.", "properties": {"work of adhesion": {"bar": "missed, with an error in a change of 0.73 J/m² where at most 0.45 was allowed, and 73% of signs right where 80% were needed", "least_change_taken_as_resolved": "0.8 J/m²"}}, "failed": {"a work of adhesion's change between two substrates": "an error in a change of 0.68 J/m², against a bar of 0.45 and 0.60 for predicting no change"}}, "warnings": ["A barrier below about 1 eV may be no barrier at all, since r²SCAN's Fermi level stops near its own conduction edge, which lies up to 0.8 eV below HSE06's.", "The pair was screened for reactions by a potential with no spin, which can miss this metal's.", "There is no spin–orbit coupling, which weakens the bonds of metallic bismuth, and lowers the conduction edge of a compound of lead or bismuth."], "caution": "Some of these results are doubtful; see the notes after them.", "work_of_adhesion_J_per_m2": 0.46, "work_to_part_J_per_m2": 0.46, "work_to_part_before_sides_relax_J_per_m2": 0.51, "work_to_part_by_PET_MAD_J_per_m2": 0.4, "given_back_as_sides_relax_J_per_m2": {"film": 0.04, "ceramic": 0.01}, "contact_angle_degrees": 145, "metal_surface_energy_J_per_m2": 2.55, "ceramic_surface_energy_mean_of_both_faces_J_per_m2": 0.21, "first_layer_above_highest_ceramic_atom_angstrom": 2.49, "first_layer_to_nearest_ceramic_atom": {"Co–Cl": {"least_angstrom": 2.48, "mean_angstrom": 2.96, "film_atoms": 15, "film_atoms_near_the_least": 6, "near_means_within_angstrom": 0.35}, "Co–Bi": {"least_angstrom": 3.98, "mean_angstrom": 4.19, "film_atoms": 15, "film_atoms_near_the_least": 11, "near_means_within_angstrom": 0.35}, "Co–O": {"least_angstrom": 5.16, "mean_angstrom": 5.23, "film_atoms": 15, "film_atoms_near_the_least": 15, "near_means_within_angstrom": 0.35}}, "in_the_top_angstrom_of_a_cell_of_the_bare_face": "1 Cl", "area_angstrom2": 75.5, "film_principal_strains": [-0.0026, -0.0402], "angle_as_laid_between_film_shortest_in_plane_bond_and_face_shortest_repeat_degrees": 12.5, "k_mesh": [3, 3, 1], "electron_barrier_with_HSE06_edges_eV": -0.07, "ceramic_HSE06_gap_on_its_mesh_eV": 3.64, "barrier_range_over_the_middle_atoms_eV": 0.21, "barrier_definition": "The bulk's HSE06 conduction edge, lined up on the electrostatic potential at the slab's middle atoms, less the slab's r²SCAN+rVV10 Fermi level. The range is the span of those atoms' line-ups. That span is between single sites of a thin, relaxed slab, and isn't the mean's error. In 173 test designs the innermost atoms alone moved the mean by at most about 0.25 eV.", "bulk_HSE06_and_r2SCAN_edges_seconds_on_16_CPUs": 21, "crystals": ["BiOCl is indexed in P4/nmm, with a = 3.887 Å, c = 7.375 Å, as DFT relaxed it. It started from the Crystallography Open Database's entry 4509949, which PET-MAD relaxed first."], "structure_relaxed_by_PET_MAD": {"cell_angstrom": [[3.887, 7.774, 0.0], [-7.774, 3.887, 0.0], [0.0, 0.0, 31.888]], "elements": ["Cl", "Cl", "Cl", "Cl", "Cl", "Bi", "Bi", "Bi", "Bi", "Bi", "O", "O", "O", "O", "O", "O", "O", "O", "O", "O", "Bi", "Bi", "Bi", "Bi", "Bi", "Cl", "Cl", "Cl", "Cl", "Cl", "Cl", "Cl", "Cl", "Cl", "Cl", "Bi", "Bi", "Bi", "Bi", "Bi", "O", "O", "O", "O", "O", "O", "O", "O", "O", "O", "Bi", "Bi", "Bi", "Bi", "Bi", "Cl", "Cl", "Cl", "Cl", "Cl", "Co", "Co", "Co", "Co", "Co", "Co", "Co", "Co", "Co", "Co", "Co", "Co", "Co", "Co", "Co", "Co", "Co", "Co", "Co", "Co", "Co", "Co", "Co", "Co", "Co", "Co", "Co", "Co", "Co", "Co", "Co", "Co", "Co", "Co", "Co", "Co", "Co", "Co", "Co", "Co", "Co", "Co", "Co", "Co", "Co", "Co", "Co", "Co", "Co", "Co", "Co", "Co", "Co", "Co", "Co", "Co", "Co", "Co", "Co", "Co"], "positions_angstrom": [[-1.946, 3.884, 5.5], [-1.946, 7.771, 5.5], [-5.833, 3.884, 5.5], [1.941, 3.884, 5.5], [1.941, 7.771, 5.5], [-3.888, 5.828, 6.869], [-3.888, 9.715, 6.869], [-0.002, 1.941, 6.869], [-0.002, 5.828, 6.869], [-0.002, 9.715, 6.869], [-3.888, 3.884, 8.122], [-3.888, 7.771, 8.122], [3.885, 7.771, 8.122], [-0.002, 3.884, 8.122], [-0.002, 7.771, 8.122], [-1.945, 5.828, 8.122], [-1.945, 9.715, 8.122], [-5.832, 5.828, 8.122], [1.942, 5.828, 8.122], [-1.945, 1.941, 8.122], [-1.946, 3.884, 9.376], [-1.946, 7.771, 9.376], [-5.833, 3.884, 9.376], [1.941, 3.884, 9.376], [1.941, 7.771, 9.376], [-3.887, 5.83, 10.712], [-3.887, 9.717, 10.712], [-0.0, 1.943, 10.712], [0.0, 5.83, 10.712], [-3.887, 1.943, 10.712], [-1.975, 3.851, 13.035], [-1.986, 7.749, 13.034], [-5.858, 3.856, 13.034], [1.93, 3.849, 13.034], [1.924, 7.748, 13.033], [-3.928, 5.791, 14.289], [-3.928, 9.678, 14.289], [-0.033, 1.904, 14.274], [-0.039, 5.793, 14.277], [-0.049, 9.677, 14.276], [-3.93, 3.834, 15.596], [-3.924, 7.736, 15.605], [3.857, 7.748, 15.598], [-0.021, 3.859, 15.584], [-0.05, 7.729, 15.588], [-1.969, 5.792, 15.592], [-1.99, 9.682, 15.611], [-5.854, 5.788, 15.612], [1.898, 5.794, 15.592], [-1.978, 1.904, 15.57], [-1.978, 3.836, 16.79], [-1.98, 7.728, 16.81], [-5.867, 3.849, 16.818], [1.904, 3.856, 16.81], [1.905, 7.751, 16.791], [-3.808, 5.687, 18.242], [-4.054, 9.743, 18.253], [-0.052, 1.992, 18.212], [-0.056, 5.797, 18.398], [-0.019, 9.592, 18.227], [-3.216, 5.395, 20.408], [-3.972, 7.702, 20.568], [-6.279, 8.2, 20.553], [-8.622, 8.732, 20.436], [-2.4, 9.522, 20.558], [-4.707, 10.029, 20.404], [-7.06, 10.555, 20.433], [-1.664, 7.236, 20.537], [-0.887, 11.344, 20.561], [-3.17, 11.85, 20.568], [-5.518, 12.361, 20.533], [-0.076, 9.038, 20.402], [-1.639, 13.669, 20.561], [-3.957, 14.152, 20.389], [-6.299, 14.725, 20.523], [-1.861, 5.798, 22.385], [-2.631, 8.136, 22.448], [-4.977, 8.677, 22.431], [-7.314, 9.193, 22.436], [-1.077, 9.948, 22.422], [-3.428, 10.485, 22.443], [-5.755, 10.975, 22.354], [-8.063, 11.523, 22.385], [0.482, 11.785, 22.421], [-1.861, 12.286, 22.45], [-4.206, 12.823, 22.435], [-6.528, 13.33, 22.42], [-4.188, 6.334, 22.44], [-6.538, 6.849, 22.419], [-4.963, 15.154, 22.354], [-3.178, 5.374, 24.384], [-3.955, 7.706, 24.384], [-6.287, 8.224, 24.384], [-8.62, 8.742, 24.384], [-2.401, 9.52, 24.384], [-4.733, 10.038, 24.384], [-7.065, 10.556, 24.384], [-1.623, 7.188, 24.384], [-0.846, 11.334, 24.384], [-3.178, 11.852, 24.384], [-5.51, 12.37, 24.384], [-0.068, 9.002, 24.384], [-1.623, 13.666, 24.384], [-3.955, 14.184, 24.384], [-6.287, 14.702, 24.384], [-1.882, 5.806, 26.388], [-2.66, 8.138, 26.388], [-4.992, 8.656, 26.388], [-7.324, 9.174, 26.388], [-1.105, 9.952, 26.388], [-3.437, 10.47, 26.388], [-5.769, 10.988, 26.388], [-8.101, 11.506, 26.388], [0.45, 11.766, 26.388], [-1.882, 12.284, 26.388], [-4.214, 12.802, 26.388], [-6.546, 13.32, 26.388], [-4.214, 6.324, 26.388], [-6.546, 6.842, 26.388], [-4.992, 15.134, 26.388]]}, "structure_relaxed_by_DFT": {"cell_angstrom": [[3.887, 7.774, 0.0], [-7.774, 3.887, 0.0], [0.0, 0.0, 31.888]], "elements": ["Cl", "Cl", "Cl", "Cl", "Cl", "Bi", "Bi", "Bi", "Bi", "Bi", "O", "O", "O", "O", "O", "O", "O", "O", "O", "O", "Bi", "Bi", "Bi", "Bi", "Bi", "Cl", "Cl", "Cl", "Cl", "Cl", "Cl", "Cl", "Cl", "Cl", "Cl", "Bi", "Bi", "Bi", "Bi", "Bi", "O", "O", "O", "O", "O", "O", "O", "O", "O", "O", "Bi", "Bi", "Bi", "Bi", "Bi", "Cl", "Cl", "Cl", "Cl", "Cl", "Co", "Co", "Co", "Co", "Co", "Co", "Co", "Co", "Co", "Co", "Co", "Co", "Co", "Co", "Co", "Co", "Co", "Co", "Co", "Co", "Co", "Co", "Co", "Co", "Co", "Co", "Co", "Co", "Co", "Co", "Co", "Co", "Co", "Co", "Co", "Co", "Co", "Co", "Co", "Co", "Co", "Co", "Co", "Co", "Co", "Co", "Co", "Co", "Co", "Co", "Co", "Co", "Co", "Co", "Co", "Co", "Co", "Co", "Co", "Co"], "positions_angstrom": [[-1.946, 3.884, 5.5], [-1.946, 7.771, 5.5], [-5.833, 3.884, 5.5], [1.941, 3.884, 5.5], [1.941, 7.771, 5.5], [-3.888, 5.828, 6.869], [-3.888, 9.715, 6.869], [-0.002, 1.941, 6.869], [-0.002, 5.828, 6.869], [-0.002, 9.715, 6.869], [-3.888, 3.884, 8.122], [-3.888, 7.771, 8.122], [3.885, 7.771, 8.122], [-0.002, 3.884, 8.122], [-0.002, 7.771, 8.122], [-1.945, 5.828, 8.122], [-1.945, 9.715, 8.122], [-5.832, 5.828, 8.122], [1.942, 5.828, 8.122], [-1.945, 1.941, 8.122], [-1.946, 3.884, 9.376], [-1.946, 7.771, 9.376], [-5.833, 3.884, 9.376], [1.941, 3.884, 9.376], [1.941, 7.771, 9.376], [-3.887, 5.83, 10.712], [-3.887, 9.717, 10.712], [0.0, 1.943, 10.712], [0.0, 5.83, 10.712], [-3.887, 1.943, 10.712], [-1.95, 3.879, 12.88], [-1.954, 7.769, 12.879], [-5.834, 3.882, 12.881], [1.946, 3.878, 12.879], [1.943, 7.771, 12.88], [-3.894, 5.823, 14.187], [-3.891, 9.709, 14.186], [-0.005, 1.935, 14.183], [-0.006, 5.822, 14.179], [-0.007, 9.709, 14.183], [-3.893, 3.872, 15.453], [-3.892, 7.765, 15.452], [3.882, 7.774, 15.451], [-0.002, 3.885, 15.447], [-0.009, 7.762, 15.445], [-1.944, 5.823, 15.449], [-1.954, 9.711, 15.456], [-5.831, 5.822, 15.456], [1.935, 5.82, 15.446], [-1.95, 1.936, 15.442], [-1.949, 3.876, 16.683], [-1.945, 7.759, 16.683], [-5.836, 3.88, 16.686], [1.935, 3.887, 16.682], [1.936, 7.769, 16.682], [-3.843, 5.795, 18.043], [-3.935, 9.734, 18.042], [-0.028, 1.966, 18.024], [0.002, 5.831, 18.072], [0.004, 9.668, 18.034], [-3.174, 5.393, 20.469], [-3.946, 7.714, 20.608], [-6.271, 8.213, 20.613], [-8.61, 8.768, 20.542], [-2.386, 9.526, 20.601], [-4.712, 10.043, 20.467], [-7.054, 10.559, 20.5], [-1.616, 7.226, 20.612], [-0.848, 11.36, 20.606], [-3.159, 11.854, 20.612], [-5.503, 12.364, 20.625], [-0.046, 9.046, 20.457], [-1.618, 13.677, 20.61], [-3.949, 14.18, 20.444], [-6.269, 14.73, 20.613], [-1.844, 5.82, 22.509], [-2.608, 8.158, 22.551], [-4.945, 8.69, 22.518], [-7.286, 9.215, 22.503], [-1.054, 9.965, 22.507], [-3.403, 10.493, 22.514], [-5.718, 10.995, 22.51], [-8.038, 11.542, 22.489], [0.501, 11.806, 22.518], [-1.835, 12.299, 22.552], [-4.17, 12.847, 22.516], [-6.515, 13.346, 22.528], [-4.162, 6.341, 22.51], [-6.509, 6.863, 22.524], [-4.928, 15.156, 22.498], [-3.181, 5.382, 24.602], [-3.958, 7.714, 24.602], [-6.29, 8.232, 24.602], [-8.622, 8.75, 24.602], [-2.403, 9.528, 24.602], [-4.736, 10.046, 24.602], [-7.068, 10.564, 24.602], [-1.626, 7.195, 24.602], [-0.849, 11.341, 24.602], [-3.181, 11.86, 24.602], [-5.513, 12.378, 24.602], [-0.071, 9.009, 24.602], [-1.626, 13.674, 24.602], [-3.958, 14.192, 24.602], [-6.29, 14.71, 24.602], [-1.885, 5.814, 26.606], [-2.662, 8.146, 26.606], [-4.995, 8.664, 26.606], [-7.327, 9.182, 26.606], [-1.108, 9.959, 26.606], [-3.44, 10.478, 26.606], [-5.772, 10.996, 26.606], [-8.104, 11.514, 26.606], [0.447, 11.773, 26.606], [-1.885, 12.292, 26.606], [-4.217, 12.81, 26.606], [-6.549, 13.328, 26.606], [-4.217, 6.332, 26.606], [-6.549, 6.85, 26.606], [-4.995, 15.142, 26.606]]}, "notes_on_the_results": {"known_limit": "The size of a negative barrier is unsure. Such a value says only that this method finds no barrier, with r²SCAN+rVV10's Fermi level above even HSE06's bulk conduction edge. Electrons can then enter the ceramic and bend its bands over 1 to 3 nm, so the value depends on the depth at which it's read, which here is the middle of a thin slab. On TiO₂ and titanates, and less so on NaTaO₃ and WO₃, a negative value may come more from the line-up than from bending, as it depends on which atoms place the edge. Which atoms place the edge correctly wasn't established."}, "run_times": ["search of a film's placings with PET-MAD (120 atoms): 81 s on 16 vCPUs (AMD EPYC).", "r²SCAN+rVV10 relaxation of a slab (120 atoms): 857 s on 60 vCPUs (AMD EPYC).", "r²SCAN+rVV10 relaxation of a slab, 4 runs (60 atoms): 36 to 642 s each on 16 vCPUs (AMD EPYC, Intel Xeon).", "r²SCAN+rVV10 levels of a slab (120 atoms): 145 s on 60 vCPUs (Intel Xeon)."]}